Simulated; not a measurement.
{"series": "Loss of X from Zr(OEt)X3 as a radical, in the gas", "what_changes": "the ligand X", "about": "These values are gathered from the members' own records, and the series may have further members that aren't given here. A pair of members is compared in the methods that have both. The methods disagree on it if two put it in opposite orders, each by more than any stated margin, and it's otherwise too close to tell if one is within that margin. Signs are counted likewise. A percentage is null where the mean size is within the margin. Agreement between methods doesn't show that they're right.", "quantities": [{"quantity": "the reaction's enthalpy at 298 K, in kJ/mol", "methods_and_checks": ["Single points, in Gaussian bases, on PBE0-D3(BJ) structures, with shared vibrational and spin–orbit terms. CCSD(T) is in a triple-zeta basis, with MP2's correction to quadruple zeta. A member may never have been made. The check that follows covers only the members that are marked as within it. On 30 measured transition metals' bond enthalpies (nearly all to F, Cl or methyl, and none of them to Zr or Hf), ωB97M-V is off by a mean of 18 kJ/mol (4.8%), and passes the marks that were set beforehand."], "members": [{"member": "ZrCl3(OEt) (X = Cl)", "ωB97M-V": 485.5, "PBE0-D3(BJ)": 483.2, "r²SCAN-D4": 489.5, "ωB97M(2)": 484.1, "CCSD(T)": 480.4}, {"member": "Zr(NMe2)3(OEt) (X = NMe2, dimethylamido)", "ωB97M-V": 365.2, "PBE0-D3(BJ)": 349.0, "r²SCAN-D4": 339.2, "ωB97M(2)": 368.3, "CCSD(T)": 368.5}, {"member": "Zr(OMe)3(OEt) (X = OMe, methoxo)", "ωB97M-V": 464.7, "PBE0-D3(BJ)": 447.1, "r²SCAN-D4": 442.7, "ωB97M(2)": 467.4, "CCSD(T)": 472.2}], "agreement": {"margin": 4.0, "all methods": {"on_each_member's_sign": {"agree": 3, "disagree": 0}, "on_each_pair's_order": {"agree": 3, "disagree": 0}}, "PBE0-D3(BJ) against ωB97M-V": {"on_each_member's_sign": {"agree": 3, "disagree": 0}, "on_each_pair's_order": {"agree": 3, "disagree": 0}, "mean_difference": -12.0, "mean_absolute_difference_as_percent_of_the_mean_size": 2.7, "mean_absolute_difference_in_changes_between_members_as_percent_of_their_mean_size": 12.7}, "r²SCAN-D4 against ωB97M-V": {"on_each_member's_sign": {"agree": 3, "disagree": 0}, "on_each_pair's_order": {"agree": 3, "disagree": 0}, "mean_difference": -14.7, "mean_absolute_difference_as_percent_of_the_mean_size": 4.0, "mean_absolute_difference_in_changes_between_members_as_percent_of_their_mean_size": 24.9}, "ωB97M(2) against ωB97M-V": {"on_each_member's_sign": {"agree": 3, "disagree": 0}, "on_each_pair's_order": {"agree": 3, "disagree": 0}, "mean_difference": 1.47, "mean_absolute_difference_as_percent_of_the_mean_size": 0.5, "mean_absolute_difference_in_changes_between_members_as_percent_of_their_mean_size": 3.7}, "CCSD(T) against ωB97M-V": {"on_each_member's_sign": {"agree": 3, "disagree": 0}, "on_each_pair's_order": {"agree": 3, "disagree": 0}, "mean_difference": 1.9, "mean_absolute_difference_as_percent_of_the_mean_size": 1.2, "mean_absolute_difference_in_changes_between_members_as_percent_of_their_mean_size": 10.5}}}, {"quantity": "the length of the bond that breaks, in Å", "methods_and_checks": ["Relaxed in PBE0-D3(BJ), in the DFT code. On 33 measured gas-phase bond lengths, PBE0-D3(BJ) is off by a mean of 0.009 Å (0.5%), and passes the marks that were set beforehand."], "members": [{"member": "ZrCl3(OEt) (X = Cl)", "PBE0-D3(BJ)": 2.344}, {"member": "Zr(NMe2)3(OEt) (X = NMe2, dimethylamido)", "PBE0-D3(BJ)": 2.048}, {"member": "Zr(OMe)3(OEt) (X = OMe, methoxo)", "PBE0-D3(BJ)": 1.926}]}]}